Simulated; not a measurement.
{"formula": "ScFe4P2", "space_group": "P4_2/mnm", "property": "electric field gradients and quadrupole couplings", "method": {"name": "r²SCAN", "program": "dft", "known_error": "In our tests on 74 crystals, none a known magnet or with a U, 83 quadrupole couplings lay typically 10% from the measured ones, but small ones can be far off, and in four salts with nearly degenerate d orbitals Fe's Mössbauer splittings were mostly 1.6 to 3 times too large."}, "notes": ["The gradients are for atoms at rest. Vzz is the tensor's principal value of largest size. A coupling is the size of eQVzz/h, for the isotope's tabulated quadrupole moment Q (Stone, IAEA, INDC(NDS)-0833, 2021).", "The gradients are those of the magnetic state, whose order, uneven filling of the orbitals or slight distortion can give a site a gradient or an asymmetry that the structure's symmetry forbids. Where it makes a site's atoms differ, the largest is given. An NQR line leaves out the hyperfine field of that order, which would split it.", "The remaining notes are on the crystal's structure and ground state.", "r²SCAN puts the magnetic metals Cr, Fe and Co too low in energy beside many of their compounds, so one that has been made can seem unstable, most of all where that element is among its competing phases.", "r²SCAN can give a metal moments that are too large, or that the real one lacks, and can choose the wrong order."], "caution": "Some of these results are doubtful; see the notes after them.", "structure": {"cell": {"a": 7.197, "c": 3.529}, "sites": [["Sc", "2a", 0, 0, 0], ["Fe", "8i", 0.1611, 0.5863, 0], ["P", "4f", 0.2914, 0.2914, 0]], "relaxed_in": "r²SCAN", "starting_structure": "a calculated one from the Materials Project"}, "values": {"sites": {"Sc": {"Vzz_1e21_V_per_m2": -1.07, "asymmetry": 0.9, "Vzz_axis": "along c", "isotope": "45Sc", "quadrupole_coupling_size_MHz": 5.68, "highest_NQR_line_MHz": 1.11}, "Fe": {"Vzz_1e21_V_per_m2": -2.14, "asymmetry": 0.24}, "P": {"Vzz_1e21_V_per_m2": -0.37, "asymmetry": 0.39}}}, "ground_state": {"method": "r²SCAN", "program": "dft", "energy_above_hull_meV_per_atom": 19, "magnetic_order": "ferromagnetic"}, "notes_on_the_results": {"notes": ["At Fe and P, a coarser mesh of k-points may change the gradient by up to a quarter, or by 0.04 × 10²¹ V/m² where it is small.", "Where the asymmetry is near 1, Vzz's sign and axis say little."]}, "run_times": {"this_property": ["r²SCAN single point with electric field gradients, 2 runs (14 atoms, spin-polarised): 32 s (504 k-points) and 44 s (1,078 k-points) on 16 vCPUs (AMD EPYC)."]}}